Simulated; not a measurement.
{"formula": "LaCoAl4", "space_group": "Cmcm", "property": "electric field gradients and quadrupole couplings", "method": {"name": "r²SCAN", "program": "dft", "known_error": "In our tests on 74 crystals, 83 quadrupole couplings of various elements lay typically 10% from the measured ones, and within 25% four times in five, though small ones can be far off."}, "notes": ["The gradients are for atoms at rest. Vzz is the tensor's principal value of largest size. A coupling is the size of eQVzz/h, for the isotope's tabulated quadrupole moment Q (Stone, IAEA, INDC(NDS)-0833, 2021). A site's number counts its element's sites in the structure's order.", "The remaining notes are on the crystal's structure and ground state.", "r²SCAN puts the magnetic metals Cr, Fe and Co too low in energy beside many of their compounds, so one that has been made can seem unstable, most of all where that element is among its competing phases."], "caution": "Some of these results are doubtful; see the notes after them.", "structure": {"cell": {"a": 4.12, "b": 16.066, "c": 6.652}, "sites": [["La", "4c", 0, 0.3841, 0.25], ["Co", "4c", 0, 0.726, 0.25], ["Al", "4a", 0, 0, 0], ["Al", "4c", 0, 0.5832, 0.25], ["Al", "8f", 0, 0.195, 0.0565]], "relaxed_in": "r²SCAN", "starting_structure": "a calculated one from the Alexandria database"}, "values": {"sites": {"La": {"Vzz_1e21_V_per_m2": 9.37, "asymmetry": 0.69, "isotope": "139La", "quadrupole_coupling_size_MHz": 46.7, "highest_NQR_line_MHz": 9.5}, "Co": {"Vzz_1e21_V_per_m2": 1.34, "asymmetry": 0.2, "isotope": "59Co", "quadrupole_coupling_size_MHz": 13.6, "highest_NQR_line_MHz": 2.91}, "Al1": {"Vzz_1e21_V_per_m2": 1.6, "asymmetry": 0.93, "Vzz_axis": "at 47° to its shortest bond (to Al)", "isotope": "27Al", "quadrupole_coupling_size_MHz": 5.66, "highest_NQR_line_MHz": 1.51}, "Al2": {"Vzz_1e21_V_per_m2": -3.54, "asymmetry": 0.38, "Vzz_axis": "along b (towards a neighbouring Co)", "isotope": "27Al", "quadrupole_coupling_size_MHz": 12.6, "highest_NQR_line_MHz": 3.67}, "Al3": {"Vzz_1e21_V_per_m2": 2.75, "asymmetry": 0.53, "Vzz_axis": "along b", "isotope": "27Al", "quadrupole_coupling_size_MHz": 9.77, "highest_NQR_line_MHz": 2.79}}}, "ground_state": {"method": "r²SCAN", "program": "dft", "energy_above_hull_meV_per_atom": 51, "magnetic_order": "none"}, "notes_on_the_results": {"notes": ["By Löwdin's projections, Al1's p orbital along the axis of Vzz holds 0.62 electrons, and the two across it 0.72 each on average; Al2's p orbital along the axis of Vzz holds 0.79 electrons, and the two across it 0.64 each on average; Al3's p orbital along the axis of Vzz holds 0.66 electrons, and the two across it 0.77 each on average. These counts move charge from anions to cations, so they compare only between sites with like neighbours, and to about 0.03 electron. In our tests an imbalance of under 0.2 electron followed the gradient poorly.", "At La and Co, a coarser mesh of k-points may change the gradient by up to a quarter, or by 0.04 × 10²¹ V/m² where it is small.", "Where the asymmetry is near 1, Vzz's sign and axis say little.", "The remaining notes are on the crystal's structure and ground state.", "The crystal lies 51 meV per atom above another structure of this formula, a measured one (COD 1529171) in space group Pmma."]}, "run_times": {"this_property": ["r²SCAN single point with electric field gradients (12 atoms, 960 k-points): 8 s on 16 vCPUs (AMD EPYC).", "r²SCAN single point with electric field gradients (12 atoms, 384 k-points): 46 s on 4 vCPUs (Intel Xeon).", "r²SCAN single point (12 atoms, 384 k-points): 32 s on 4 vCPUs (Intel Xeon).", "Together these used 7.3 vCPU-minutes."]}}